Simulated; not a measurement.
{"material": "amorphous SiO₂/largely crystalline HfO₂ with an oxide layer of 75% Y and 25% B", "family": "dipole layers between amorphous silica and largely crystalline hafnia", "design": {"dopant": "Y", "codopant": "B", "share": 25}, "added_cations_1e14_per_cm2": {"B": 1.81, "Y": 5.44}, "method": "Learned potentials made this structure. NEP89 quenched the two films, and PET-MAD relaxed them, and then, with every mass set to 25 u, melted the middle of the stack at 5000 K, held it at 3200 K for 4.5 ps, cooled it to 1400 K in 9 ps and then to 100 K, and relaxed it. r²SCAN at 500 eV (PAW, Γ point, dipole correction) then relaxed it for up to 12 steps, towards 0.12 eV/Å. Atoms tagged 0 stayed where the potentials put them, and those tagged 2 moved as one body. The undoped stacks' and crystalline oxides' values were calculated beforehand in the DFT code, with the same PAW files. A threshold shift is the vacuum step of a blank, which is the same stack with a layer of HfO₂, less this stack's.", "check_against_measurements": "This method missed its check: for six elements, differences between mean shifts were 0.32 V off, where 0.25 was allowed and predicting no change gives 0.44. That supports a large change's direction, and not its size. The other quantities are unchecked. No measured shift was compared for B. Measured with Y alone, in other stacks: −0.14 V for 0.1 nm of its oxide, and −0.22 V for 0.7 nm (Zheng et al., IEEE Transactions on Electron Devices, 2022).", "limits": "There is no silicon channel, gate metal or fixed charge, and the layer was put at the interface by hand. The potentials have no explicit long-range electrostatics. PET-MAD's energies favour large dipoles more than r²SCAN's do, so it probably exaggerates differences between layers. The slab's free faces can set its gap. The melt's height is fixed by an assumed volume for each oxide, which the added thickness mostly repeats.", "note": "This is one small glass. Its step scatters from glass to glass by 0.6 to 1.2 V, depending on the layer, so only the mean of many is a prediction. A state's shares are as the DFT code divides it among the atoms, and another division would give other shares.", "zero_of_the_shifts": "The blank only adds HfO₂ to HfO₂, which should shift nothing, yet its vacuum step lies 0.26 ± 0.05 V from that of the stack with no layer, for an unknown cause. So the zero of these shifts is unsure by about that much, and those from the blank were mostly more negative than the measured ones.", "threshold_shift_of_all_cells_V": {"mean": -0.289, "standard_error": 0.069, "cells": 127, "mean_from_the_stack_with_no_layer": -0.021}, "r2SCAN": {"vacuum_step_hafnia_less_silica_eV": -1.404, "slab_gap_eV": 3.915, "highest_filled_state_shares": {"O": 0.93, "Si": 0.01, "Hf": 0.0, "Y": 0.06, "B": 0.0}, "lowest_empty_state_shares": {"O": 0.4, "Si": 0.0, "Hf": 0.59, "Y": 0.0, "B": 0.0}, "threshold_shift_V": -0.418, "largest_force_left_eV_per_angstrom": 0.301, "dopants": {"B": {"effective_coordination_number": 2.96, "oxygen_bond_angstrom": 1.374, "share_of_its_oxygens_on_Si": 0.0, "share_of_its_oxygens_on_Hf": 0.6}, "Y": {"effective_coordination_number": 5.3, "oxygen_bond_angstrom": 2.263, "share_of_its_oxygens_on_Si": 0.62, "share_of_its_oxygens_on_Hf": 0.33}}, "Si_O_Si_bridges": 42, "oxygens_on_one_Si": 12, "O_O_bonds": 0}, "structure_from_the_learned_potentials": {"cell_angstrom": [10.5, 10.5, 29.0], "elements": "O O Si O O O O O O Si Si Si Si O O Si O Si O O O Si Si O O Si O O Si O O O O Si O Si Si O O Si O O O O O O O O Si O O O Si O O O O Si Si Si Si O Si Si O O O O O Si O O Hf O O Hf O Hf Hf O O O Hf Hf O O Hf O Hf O Hf O O O Hf O Hf O O O O O Hf O O O O O O O O O O O O O O O O Hf O O Hf Hf O O O Hf O O Hf Hf O O O Hf O O Hf Hf O Hf Hf Hf O Y O Y O O B Y O Y O O Y O O O Y O O B", "tags": "11001001010010001110111011101010100111100110100101100101011000010011101021212121212121112222221211111221222211121111211111121122221122221221212211111111111111111111", "positions_angstrom": [[10.046, 2.284, 10.378], [4.424, 8.294, 9.866], [0.344, 5.976, 6.168], [9.718, 9.804, 5.357], [5.483, 4.82, 10.552], [4.152, 6.838, 7.855], [7.251, 0.693, 5.241], [0.802, 9.907, 14.531], [0.529, 8.757, 7.476], [9.809, 10.394, 14.177], [0.458, 9.596, 8.848], [3.5, 6.407, 6.428], [8.434, 8.013, 15.587], [6.832, 5.11, 6.718], [0.654, 3.058, 7.9], [5.507, 4.121, 6.587], [6.779, 0.007, 9.721], [9.718, 9.044, 11.526], [7.507, 5.109, 9.057], [6.113, 8.684, 7.861], [2.169, 2.296, 9.834], [6.228, 4.059, 9.347], [8.526, 6.568, 12.885], [4.323, 5.068, 5.971], [0.724, 8.715, 12.016], [2.034, 9.443, 11.384], [5.244, 4.75, 13.143], [5.189, 3.599, 8.095], [0.66, 2.106, 9.236], [5.562, 2.706, 5.715], [4.242, 0.765, 14.301], [8.28, 10.356, 7.444], [9.74, 1.494, 14.401], [6.818, 10.139, 8.128], [4.544, 0.043, 5.325], [3.053, 1.741, 11.053], [5.931, 5.559, 11.943], [5.494, 7.13, 11.935], [9.714, 9.324, 9.918], [5.759, 1.071, 5.878], [3.595, 9.379, 7.475], [3.124, 6.238, 11.408], [6.771, 2.63, 9.923], [9.48, 6.137, 7.098], [3.278, 2.748, 12.278], [8.721, 3.647, 7.449], [3.735, 7.748, 5.466], [1.79, 9.278, 9.777], [0.486, 8.895, 5.841], [7.334, 7.899, 16.751], [8.732, 7.864, 11.927], [1.92, 6.02, 6.646], [4.563, 8.34, 8.279], [6.625, 1.32, 12.084], [1.916, 9.595, 5.397], [7.985, 7.074, 14.338], [0.292, 7.362, 5.272], [4.058, 7.52, 11.263], [6.1, 1.247, 10.561], [8.717, 0.44, 5.973], [3.476, 9.358, 5.847], [0.119, 4.393, 5.69], [10.071, 3.192, 6.684], [0.299, 5.101, 14.294], [9.642, 1.796, 5.971], [0.574, 0.648, 8.472], [3.321, 8.757, 12.051], [2.146, 0.533, 11.775], [4.478, 1.2, 10.474], [8.234, 5.179, 7.585], [9.371, 10.351, 12.519], [5.866, 0.78, 7.474], [6.613, 5.846, 22.232], [10.148, 5.6, 20.008], [4.864, 6.959, 21.941], [6.57, 6.823, 18.304], [6.612, 4.472, 23.704], [4.858, 4.162, 19.596], [1.366, 3.182, 23.332], [1.216, 0.299, 18.189], [3.115, 4.473, 23.703], [8.374, 0.457, 18.143], [8.364, 8.432, 23.328], [3.084, 1.603, 18.291], [1.367, 9.687, 21.745], [4.886, 5.672, 18.172], [8.399, 4.279, 19.586], [10.112, 3.048, 20.018], [3.113, 5.846, 22.23], [3.113, 9.722, 23.704], [10.114, 0.599, 22.228], [10.114, 4.475, 23.705], [3.114, 2.032, 23.759], [6.614, 7.282, 23.757], [1.334, 9.411, 19.556], [1.365, 4.436, 21.748], [10.237, 6.726, 18.176], [3.111, 5.561, 20.077], [8.359, 5.803, 18.132], [3.585, 3.436, 14.769], [6.586, 0.331, 20.123], [8.362, 4.437, 21.749], [8.364, 3.182, 23.332], [1.45, 8.062, 17.888], [10.114, 2.034, 23.756], [3.113, 7.281, 23.755], [4.864, 1.71, 21.942], [10.114, 7.285, 23.756], [6.686, 3.108, 19.575], [8.697, 9.521, 14.993], [7.706, 3.237, 13.684], [8.362, 9.686, 21.744], [1.307, 2.779, 18.062], [3.113, 0.319, 19.995], [3.441, 7.279, 16.311], [4.95, 0.397, 18.13], [8.363, 6.961, 21.94], [6.698, 8.34, 19.586], [9.883, 8.337, 19.351], [6.52, 1.752, 18.01], [3.145, 8.309, 19.77], [6.656, 5.593, 20.068], [10.138, 1.653, 18.583], [6.614, 0.596, 22.232], [4.713, 2.871, 18.017], [3.094, 3.047, 19.876], [10.113, 9.725, 23.698], [1.365, 8.432, 23.328], [4.864, 9.684, 21.747], [1.365, 1.713, 21.941], [8.29, 9.665, 19.667], [1.393, 4.158, 19.638], [4.865, 4.434, 21.746], [6.615, 2.032, 23.758], [6.614, 9.723, 23.703], [4.864, 8.43, 23.33], [4.837, 8.251, 17.846], [8.364, 1.713, 21.94], [3.114, 0.596, 22.232], [3.105, 6.798, 18.416], [1.364, 6.962, 21.94], [4.888, 9.576, 19.608], [10.113, 5.847, 22.232], [4.865, 3.181, 23.33], [1.006, 3.785, 13.635], [8.635, 3.048, 15.555], [3.019, 0.922, 16.289], [3.018, 4.884, 13.142], [7.538, 5.578, 12.101], [8.68, 2.993, 17.891], [4.238, 8.351, 16.587], [8.703, 2.149, 12.131], [9.885, 7.562, 16.256], [5.542, 2.635, 14.014], [9.893, 5.766, 13.099], [1.525, 6.181, 14.494], [1.478, 8.087, 15.521], [9.956, 4.754, 15.608], [6.634, 2.195, 16.1], [1.434, 5.567, 18.111], [2.23, 1.954, 14.255], [10.09, 0.285, 20.148], [4.242, 9.403, 15.752], [3.908, 0.234, 15.487]]}, "structure_after_r2SCAN": {"cell_angstrom": [10.5, 10.5, 29.0], "elements": "O O Si O O O O O O Si Si Si Si O O Si O Si O O O Si Si O O Si O O Si O O O O Si O Si Si O O Si O O O O O O O O Si O O O Si O O O O Si Si Si Si O Si Si O O O O O Si O O Hf O O Hf O Hf Hf O O O Hf Hf O O Hf O Hf O Hf O O O Hf O Hf O O O O O Hf O O O O O O O O O O O O O O O O Hf O O Hf Hf O O O Hf O O Hf Hf O O O Hf O O Hf Hf O Hf Hf Hf O Y O Y O O B Y O Y O O Y O O O Y O O B", "tags": "11001001010010001110111011101010100111100110100101100101011000010011101021212121212121112222221211111221222211121111211111121122221122221221212211111111111111111111", "positions_angstrom": [[10.152, 2.336, 10.363], [4.404, 8.332, 9.868], [0.344, 5.976, 6.168], [9.718, 9.804, 5.357], [5.465, 4.8, 10.524], [4.152, 6.838, 7.855], [7.251, 0.693, 5.241], [0.793, 10.133, 14.31], [0.529, 8.757, 7.476], [9.773, 10.526, 13.971], [0.458, 9.596, 8.848], [3.5, 6.407, 6.428], [8.634, 8.057, 15.355], [6.832, 5.11, 6.718], [0.654, 3.058, 7.9], [5.507, 4.121, 6.587], [6.846, -0.006, 9.711], [9.712, 9.067, 11.463], [7.507, 5.117, 9.054], [6.113, 8.684, 7.861], [2.254, 2.265, 9.717], [6.236, 4.061, 9.325], [8.506, 6.564, 12.791], [4.323, 5.068, 5.971], [0.714, 8.74, 12.0], [2.036, 9.435, 11.348], [5.304, 4.781, 13.115], [5.189, 3.599, 8.095], [0.718, 2.106, 9.202], [5.562, 2.706, 5.715], [4.443, 0.626, 13.805], [8.28, 10.356, 7.444], [9.627, 1.612, 14.176], [6.818, 10.139, 8.128], [4.544, 0.043, 5.325], [3.132, 1.716, 10.929], [5.929, 5.584, 11.882], [5.489, 7.154, 11.905], [9.704, 9.282, 9.86], [5.759, 1.071, 5.878], [3.595, 9.379, 7.475], [3.158, 6.21, 11.353], [6.818, 2.633, 9.886], [9.48, 6.137, 7.098], [3.37, 2.743, 12.126], [8.721, 3.647, 7.449], [3.735, 7.748, 5.466], [1.791, 9.247, 9.757], [0.486, 8.895, 5.841], [7.878, 7.888, 16.782], [8.745, 7.9, 11.916], [1.92, 6.02, 6.646], [4.563, 8.34, 8.279], [6.661, 1.326, 12.017], [1.916, 9.595, 5.397], [7.951, 7.04, 14.266], [0.292, 7.362, 5.272], [4.05, 7.514, 11.24], [6.147, 1.237, 10.504], [8.717, 0.44, 5.973], [3.476, 9.358, 5.847], [0.119, 4.393, 5.69], [10.071, 3.192, 6.684], [0.418, 5.151, 14.06], [9.642, 1.796, 5.971], [0.574, 0.648, 8.472], [3.274, 8.713, 12.074], [2.209, 0.53, 11.688], [4.539, 1.15, 10.354], [8.234, 5.179, 7.585], [9.368, 10.434, 12.326], [5.866, 0.78, 7.474], [6.789, 5.289, 21.511], [10.313, 5.046, 19.203], [5.04, 6.403, 21.22], [6.753, 6.333, 17.752], [6.788, 3.916, 22.984], [5.001, 3.653, 18.892], [1.542, 2.626, 22.612], [1.376, -0.31, 17.501], [3.291, 3.917, 22.982], [8.552, -0.007, 17.482], [8.541, 7.876, 22.607], [3.268, 1.053, 17.678], [1.543, 9.131, 21.025], [5.099, 5.171, 17.45], [8.593, 3.752, 18.915], [10.328, 2.481, 19.361], [3.289, 5.289, 21.509], [3.29, 9.166, 22.983], [10.29, 0.043, 21.507], [10.29, 3.919, 22.984], [3.29, 1.476, 23.038], [6.79, 6.726, 23.036], [1.458, 8.804, 18.867], [1.542, 3.88, 21.028], [10.445, 6.135, 17.295], [3.307, 5.031, 19.346], [8.427, 5.224, 17.359], [3.64, 3.248, 14.653], [6.778, -0.208, 19.381], [8.538, 3.881, 21.029], [8.541, 2.625, 22.611], [1.638, 7.492, 17.199], [10.29, 1.477, 23.036], [3.289, 6.725, 23.034], [5.04, 1.154, 21.221], [10.29, 6.728, 23.035], [6.845, 2.596, 18.926], [8.698, 9.557, 14.725], [7.714, 3.424, 13.415], [8.539, 9.13, 21.023], [1.488, 2.216, 17.345], [3.293, -0.234, 19.32], [3.638, 7.017, 15.588], [5.121, -0.111, 17.452], [8.54, 6.405, 21.22], [6.786, 7.756, 19.134], [10.09, 7.748, 18.643], [6.71, 1.222, 17.436], [3.36, 7.759, 18.99], [6.828, 5.061, 19.383], [10.321, 1.088, 17.916], [6.79, 0.04, 21.511], [4.856, 2.331, 17.387], [3.239, 2.507, 19.219], [10.29, 9.169, 22.977], [1.541, 7.876, 22.608], [5.04, 9.127, 21.026], [1.542, 1.157, 21.22], [8.458, 9.029, 18.86], [1.565, 3.619, 18.916], [5.041, 3.878, 21.026], [6.791, 1.476, 23.037], [6.791, 9.167, 22.982], [5.041, 7.873, 22.61], [5.199, 7.774, 17.093], [8.54, 1.156, 21.22], [3.29, 0.04, 21.512], [3.301, 6.264, 17.634], [1.54, 6.406, 21.219], [5.076, 9.035, 18.914], [10.289, 5.291, 21.512], [5.041, 2.624, 22.609], [1.058, 3.762, 13.532], [8.633, 3.267, 15.267], [3.136, 0.292, 15.696], [3.113, 4.816, 13.075], [7.535, 5.643, 11.929], [8.904, 2.498, 17.318], [4.554, 7.982, 15.868], [8.7, 2.243, 11.964], [10.151, 7.589, 15.665], [5.615, 2.567, 13.791], [9.841, 5.699, 12.976], [1.609, 6.245, 14.121], [1.7, 8.233, 15.039], [10.198, 4.922, 15.5], [6.828, 1.993, 15.628], [1.673, 5.017, 17.389], [2.311, 1.799, 14.02], [10.247, -0.306, 19.432], [4.689, 9.065, 15.046], [4.166, -0.141, 14.86]]}, "run_times": ["melt and quench of 2 cells with the learned potential PET-MAD, 64 runs (164 atoms): 1,966 to 5,581 s each on 4 vCPUs (AMD EPYC, Intel Xeon).", "r²SCAN relaxation, 127 runs (164 atoms): 121 to 955 s each on 16 vCPUs (AMD EPYC, Intel Xeon).", "HSE06 single point, 4 runs (164 atoms): 541 to 671 s each on 16 vCPUs (AMD EPYC)."]}